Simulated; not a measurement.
{"formula": "RbKHgO2", "space_group": "I4mm", "property": "refractive index and optical absorption", "method": {"name": "r²SCAN by independent particles, moved to HSE06's gap, without excitons, local fields, phonons or spin–orbit coupling", "program": "dft", "known_error": "In our tests on 54 crystals with direct gaps over 1.2 eV, it missed the refractive index measured below the gap by 3% on average, while Abbe numbers were about a quarter too high, and absorption near the edge was often only half the measured."}, "notes": ["If p, d or f levels of Hg form a band edge, spin–orbit coupling mixes them, which can brighten a weak or forbidden transition, though not one that parity forbids, and can shrink the spread between polarisations.", "The onsets share the error of HSE06's gap. In our tests on 150 semiconductors to which it gave 1 to 4 eV, HSE06 missed the measured gap by 0.3 eV on average, and was up to about 1 eV too narrow in ionic ones.", "The remaining notes are on the crystal's structure and ground state.", "The gap in r²SCAN is typically 20 to 30% too narrow, by our tests."], "structure": {"cell": {"a": 4.029, "c": 14.11}, "sites": [["Rb", "2a", 0, 0, 0], ["K", "2a", 0, 0, 0.3371], ["Hg", "2a", 0, 0, 0.6679], ["O", "2a", 0, 0, 0.5285], ["O", "2a", 0, 0, 0.8073]], "relaxed_in": "r²SCAN", "starting_structure": "a calculated one from the Open Quantum Materials Database"}, "values": {"refractive_index_at_long_wavelengths": 1.79, "electronic_permittivity": 3.2, "refractive_index_at_589_nm": 1.84, "refractive_index_at_589_nm_by_polarisation": {"across c": 1.7, "along c": 2.09}, "birefringence_at_long_wavelengths": 0.339, "birefringence_at_589_nm": 0.389, "abbe_number": 22, "onset_of_direct_absorption_at_1_per_μm_eV": 4.18, "onset_above_band_gap_eV": 0.7, "onset_of_direct_absorption_at_10_per_μm_eV": 4.25, "direct_absorption_at_589_nm_per_μm": 0, "efficiency_of_an_ideal_solar_cell_0.5_μm_thick_by_direct_absorption_percent": 0.0}, "ground_state": {"method": "r²SCAN", "program": "dft", "energy_above_hull_meV_per_atom": 10, "magnetic_order": "none"}, "notes_on_the_results": {"notes": ["Every transition is moved up by 1.04 eV, which makes the least direct gap 3.68 eV, as in HSE06. The band gap in HSE06 is 3.47 eV, and without phonons nothing is absorbed between the two.", "The transition across r²SCAN's least direct gap, at Γ, is forbidden or nearly so: its Kane energy 2|p|²/m is under 0.01 eV. The first transition at that point whose mean Kane energy is 1 eV or more lies 0.96 eV higher.", "Direct absorption that is under 1 per μm, but can still matter in a thick piece, begins at the least direct gap of 3.68 eV.", "Some polarisation reaches 1 per μm at 4.11 eV, and at 4.62 eV all of them do, a spread of 0.51 eV. By axis, it is first reached at 4.62 eV across c and 4.11 eV along c.", "Up to 11 eV, the mean ε₂, smoothed by 0.1 eV, has peaks of 1.5 at 4.6 eV, 4.1 at 5.8 eV and 7.5 at 7.3 eV.", "Spin–orbit coupling, which is left out, narrows the band gap by 0.07 eV, but hardly changes the least direct one."]}, "run_times": {"this_property": ["HSE06 single point with band energies (5 atoms, 72 k-points, bands at 3 k-points): 10 s on 16 vCPUs (Intel Xeon).", "r²SCAN single point with independent-particle optics (5 atoms, 147 k-points, 47 bands, k·p interpolation between the k-points): 12 s on 4 vCPUs (AMD EPYC).", "r²SCAN single point with independent-particle optics (5 atoms, 147 k-points, 1 k-point for the optics, 11 empty bands): 5 s on 4 vCPUs (AMD EPYC).", "Together these used 3.8 vCPU-minutes."]}}